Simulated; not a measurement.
{"property": "how strain changes a point defect's energies", "host": "bcc Ta", "formula": "Ta", "defect": "Cu on a site of Ta", "symbol": "Cu_Ta", "method": "Plane-wave PAW DFT, in a supercell of 128 sites with 6×6×6 k-points, Methfessel–Paxton smearing of 0.2 eV and the defect's own symmetry, at 0 K and without vibrations, dispersion or spin–orbit coupling. It started on that site and was rattled and relaxed, and no other site was searched. PBEsol relaxed the atoms to 0.005 eV/Å without strain, and to 0.01 at each strain of the series. r²SCAN and RPBE each moved the atoms again, without strain. Each method has its own lattice and elastic constants, and its cutoff's middle is 390 eV in PBEsol, 450 eV in r²SCAN and 390 eV in RPBE. Each relaxed cell was searched for lower electronic states of that symmetry. A strained one starts from the unstrained structure and magnetic order, so another form may come lower under strain. Dipoles come from the stress less the perfect supercell's, averaged over the defect's own symmetry.", "known_error": "On about 4×4×4 k-points the main method (PBEsol, or RPBE in Fe, Co and Ni) missed 63 measured volumes of solutes and vacancies in elemental metals by just over 25% of their mean size on average, with every clear sign right, which narrowly fails a mark that was set beforehand. It was worst in iron and for both vacancies that were checked, whose contractions came out about twice the measured ones. No compound was checked. The series' departures from straight lines depend on the k-mesh, and are unsure.", "definitions": "Strain and stress are positive in tension. The conventional cell's a lies along x and its b in the plane of x and y, and tensors are listed as xx, yy, zz, yz, xz and xy. The elastic dipole is minus the formation energy's slope in the strain, with the atoms' chemical potentials fixed. The relaxation volume is that energy's slope in the pressure, where 1 Å³ is 6.24 meV/GPa. It's the crystal's change of volume at a fixed number of sites. An atom's listed neighbours are only its nearest, and may leave out bonds that are over about a tenth longer. Under biaxial strain the crystal is a film on the named plane with a free face, and under uniaxial stress a bar along the named direction with free sides, both by linear elasticity.", "notes": [], "host_crystal": {"space_group": "Im-3m", "a_b_c_Å": {"PBEsol": [3.281, 3.281, 3.281], "r²SCAN": [3.304, 3.304, 3.304], "RPBE": [3.339, 3.339, 3.339]}, "volume_per_atom_Å3": {"PBEsol": 17.65, "r²SCAN": 18.04, "RPBE": 18.61}, "bulk_modulus_GPa": {"PBEsol": 206, "r²SCAN": 201, "RPBE": 186}, "elastic_constants_in_PBEsol_GPa": {"C11": 286, "C12": 166, "C44": 77}}, "structure_in_PBEsol": {"point_group_within_0.04_Å": "m-3m", "in_words": "One Cu has 8 Ta at 2.82 Å, and lies on a site of Ta, which in the perfect crystal has 8 neighbours at a mean 2.84 Å.", "nearest_atoms_Å": ["Cu 0.00 0.00 0.00", "Ta 1.63 1.63 -1.63", "Ta -1.63 -1.63 1.63", "Ta -1.63 -1.63 -1.63", "Ta -1.63 1.63 -1.63", "Ta 1.63 1.63 1.63", "Ta 1.63 -1.63 -1.63", "Ta 1.63 -1.63 1.63", "Ta -1.63 1.63 1.63"]}, "Bader_charges_and_volumes_in_PBEsol": "Cu -0.71 e and 15.5 Å³", "elastic_dipole_eV": {"PBEsol": [-6.8, -6.8, -6.8, 0.0, 0.0, 0.0], "r²SCAN": [-7.1, -7.1, -7.1, 0.0, 0.0, 0.0], "RPBE": [-5.9, -5.9, -5.9, 0.0, 0.0, 0.0]}, "relaxation_volume_Å3": {"PBEsol": -5.3, "r²SCAN": -5.6, "RPBE": -5.1}, "slopes_of_the_formation_energy": {"meV_per_%_of_biaxial_strain": {"(1 1 0)": {"PBEsol": 65, "r²SCAN": 68, "RPBE": 59}}, "meV_per_%_of_strain_under_uniaxial_stress": {"[1 0 0]": {"PBEsol": 18, "r²SCAN": 18, "RPBE": 15}}}, "agreement_of_the_methods": "Each of the defect's volumes and slopes has 3 methods. Of the 3 that aren't close to zero, they agree on every sign, and their range is a median 14% of the largest size.", "series_in_PBEsol": {"hydrostatic_pressure": {"volume_change_%": [-1.5, 0.0, 1.5], "pressure_GPa": [3.18, 0.0, -3.0], "defect": {"change_in_formation_energy_meV": [-105, 0, 98], "mean_distance_from_Cu_to_its_8_nearest_Ta_Å": [2.803, 2.82, 2.838]}}, "biaxial_strain_on_(1 1 0)": {"strain_%": [-2.0, -1.0, 0.0, 1.0, 2.0], "stress_GPa": [-6.45, -3.11, 0.0, 2.81, 5.25], "volume_change_per_unit_strain": 0.96, "defect": {"change_in_formation_energy_meV": [-168, -74, 0, 55, 92], "mean_distance_from_Cu_to_its_8_nearest_Ta_Å": [2.796, 2.808, 2.82, 2.831, 2.84]}}, "uniaxial_stress_along_[1 0 0]": {"strain_%": [-1.0, 0.0, 1.0], "stress_GPa": [-1.66, 0.0, 1.61], "volume_change_per_unit_strain": 0.26, "defect": {"change_in_formation_energy_meV": [-22, 0, 14], "mean_distance_from_Cu_to_its_8_nearest_Ta_Å": [2.817, 2.82, 2.824]}}}, "run_times": ["PBEsol relaxation, in the DFT code (128 atoms): 78 s on 32 vCPUs (AMD EPYC).", "PBEsol relaxation and search for lower states of the perfect supercell, in the DFT code (128 atoms): 123 s on 32 vCPUs (AMD EPYC).", "PBEsol relaxation and search for lower states, in the DFT code (128 atoms): 840 s on 32 vCPUs (AMD EPYC).", "PBEsol relaxations and searches for lower states under strain of the perfect supercell, in the DFT code, 3 runs (128 atoms): 315 to 1,614 s each on 32 vCPUs (AMD EPYC).", "PBEsol relaxations and searches for lower states under strain, in the DFT code, 3 runs (128 atoms): 1,103 to 2,817 s each on 32 vCPUs (AMD EPYC, Intel Xeon).", "PBEsol relaxations and searches for lower states under strain, in the DFT code, in which at least one calculation stopped for want of memory (128 atoms): 484 s on 32 vCPUs (Intel Xeon).", "r²SCAN relaxation and search for lower states of the perfect supercell, in the DFT code (128 atoms): 304 s on 32 vCPUs (AMD EPYC).", "r²SCAN relaxation and search for lower states, in the DFT code (128 atoms): 1,326 s on 32 vCPUs (Intel Xeon).", "RPBE relaxation and search for lower states of the perfect supercell, in the DFT code (128 atoms): 116 s on 32 vCPUs (AMD EPYC).", "RPBE relaxation and search for lower states, in the DFT code (128 atoms): 837 s on 32 vCPUs (AMD EPYC)."]}